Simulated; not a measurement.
{"conductor": "AuAl2 (fluorite)", "fault": "Al-rich antiphase boundary on (1 1 1), with the vector 1/2[1 0 0]", "series": ["Planar faults in AuAl2 (fluorite)", "The Al-rich antiphase boundary on (1 1 1), with the vector 1/2[1 0 0], in fluorite conductors"], "method_of_the_energies": "Plane-wave PAW DFT in our DFT code, at 0 K, without vibrations or spin–orbit coupling. The periodic cell has 41 atoms, and two faults about 24 Å apart, which an inversion makes alike. r²SCAN relaxed its atoms (to 0.015 eV/Å, on a coarser mesh, and without the program's test for saddles) and its third vector. The energies are single points on a mesh of 388 k-points in the whole zone, in a single layer along the normal, with a Gaussian smearing of 0.15 eV extrapolated to none, and with the search for lower electronic states on. Those in PBEsol and RPBE are on r²SCAN's structures, scaled evenly to each method's own bulk volume. The plane waves fade out smoothly around 450 eV in r²SCAN, 450 eV in PBEsol and 450 eV in RPBE. The fault's energy is the excess over the perfect crystal, on the same k-points in the plane, so that much of their error cancels. This fault is off the crystal's composition, so its energy depends on the chemical potential of Al. It's given at that of elemental Al, the highest possible, at which the compound needn't be stable. It rises by 1.03 J/m² for each eV by which that potential is lower.", "method_of_the_resistance": "Landauer transmission at zero bias between two semi-infinite perfect crystals, from plane-wave PAW DFT in our DFT code, in r²SCAN, PBEsol, LAK (the meta-GGA of Lebeda, Aschebrock and Kümmel) and PBEsol+SOC (with spin–orbit coupling), all on one structure. The junction's potential comes from a slab of 47 atoms, with about 15 Å or more of each crystal, k-points that span 38 Å or more, a Gaussian smearing of 0.1 eV and no search for lower electronic states. The program then solved that slab again with Fermi–Dirac occupations at 300 K, on k-points that it chose for an error of 2% in the resistance (676 inequivalent ones in r²SCAN, where the table of runs counts the first run's). Each crystal's potential comes from a bulk run of its own. The plane waves fade out smoothly around 420 eV in r²SCAN, 330 eV in PBEsol, 570 eV in LAK and 330 eV in PBEsol+SOC. The conductance per area, G, is averaged over the electrons' energies at 300 K, with the atoms at rest, and is summed over 1,333 inequivalent k-points in r²SCAN, which the program refined. With G₁ and G₂ the perfect crystals' ballistic conductances, the specific resistance is 1/G − (1/G₁ + 1/G₂)/2, a formula that takes the arriving electrons' directions to be randomised. 1 fΩ m² is 10⁻¹⁵ Ω m². The junction is one fault of the periodic cell, cut midway to the next on each side, and not relaxed again.", "structure_found_by": "The crystal above a plane was moved by the vector, which has a part along the normal, so that atomic layers are missing or doubled there. The plane's place was chosen to leave it Al-rich. r²SCAN relaxed that from a shaken start, in its smallest repeat. So it's the sharp fault, with no search for a wider or rebuilt one.", "tests": "For four faults in Cu, Ru and NiAl, a cell about 1.5 times as long, on finer meshes, changed the energy by under 1% and the resistance by under 3%. On 15 ordered grain boundaries in 11 conductors, 25 Å of each crystal in the slab changed the resistance by at most 0.5%. As a second code, SIESTA with TBtrans repeated 21 of our smaller general boundaries and faults in PBEsol, on the same structures and by the same formula. Of those, 9 had guests, and all were drawn at random. Our DFT code's whole resistance differed from SIESTA's by a median 0.9%, and by at most 19%.", "lab_check": "We found no usable measurement of the resistance of a boundary or fault in such a compound. On elemental metals' clean boundaries this method missed its lab check, as in earlier studies, since real polycrystals resisted up to several times as much. These energies haven't been compared with measurements.", "geometry": {"r²SCAN_lattice_constants_A": [6.012, 6.012, 6.012], "further_slide_as_it_relaxed_A": 0.0, "Al_atoms_beyond_the_formula's_per_nm2": 6.4}, "energy_at_the_chemical_potential_of_elemental_Al_J_m2": {"r²SCAN": 0.82, "PBEsol": 0.773, "RPBE": 0.718}, "resistance": {"r²SCAN": {"specific_resistance_fOhm_m2": 0.615, "conductance_per_fOhm_m2": 0.5158, "perfect_crystal's_ballistic_conductance_per_fOhm_m2": 0.755, "percent_of_channels_reflected": 31.7, "program's_estimate_of_the_k_sum's_error_in_the_conductance_percent": 1.2}, "PBEsol": {"specific_resistance_fOhm_m2": 0.573, "conductance_per_fOhm_m2": 0.5293, "perfect_crystal's_ballistic_conductance_per_fOhm_m2": 0.76, "percent_of_channels_reflected": 30.3, "program's_estimate_of_the_k_sum's_error_in_the_conductance_percent": 1.4}, "LAK": {"specific_resistance_fOhm_m2": 0.612, "conductance_per_fOhm_m2": 0.5162, "perfect_crystal's_ballistic_conductance_per_fOhm_m2": 0.754, "percent_of_channels_reflected": 31.6, "program's_estimate_of_the_k_sum's_error_in_the_conductance_percent": 1.3}, "PBEsol+SOC": {"specific_resistance_fOhm_m2": 0.833, "conductance_per_fOhm_m2": 0.4436, "perfect_crystal's_ballistic_conductance_per_fOhm_m2": 0.704, "percent_of_channels_reflected": 37.0, "program's_estimate_of_the_k_sum's_error_in_the_conductance_percent": 1.3}}, "its_range_across_methods_as_percent_of_their_mean": 39.6, "resistivity_that_one_such_fault_across_a_line_every_10_nm_would_add_uOhm_cm": {"r²SCAN": 6.15, "PBEsol": 5.73, "LAK": 6.12, "PBEsol+SOC": 8.33}, "copper_by_the_same_methods": {"of": "the mean of six asymmetric high-angle grain boundaries", "specific_resistance_fOhm_m2": {"r²SCAN": 0.185, "PBEsol": 0.184, "LAK": 0.19}, "this_one's_over_that": {"r²SCAN": 3.3, "PBEsol": 3.1, "LAK": 3.2}}, "the_fault": {"about": "In r²SCAN, against the perfect crystal with as many atoms, so that the excess volume and the changes in pairs include the change of composition. An atom is disturbed if its dozen or so nearest neighbours lie, as a root mean square, over 0.26 Å from their places on either side, where one of the wrong element counts as missing.", "repeat's_area_A2": 15.7, "excess_volume_A3_per_A2": 0.43, "disturbed_atoms_per_nm2": 31.9, "thickness_of_their_layer_A": 5.1, "change_in_pairs_within_2.8_A_per_nm2": {"Al–Al": 0.0, "Al–Au": -17.0, "Au–Au": 0.0}, "shortest_distances_A": {"Al–Al": {"here": 2.9, "in_the_bulk": 3.01}, "Al–Au": {"here": 2.53, "in_the_bulk": 2.6}, "Au–Au": {"here": 4.24, "in_the_bulk": 4.25}}, "roomiest_hole's_distance_to_its_atoms_A": {"here": 2.6, "in_the_bulk": 2.6}}, "structure": {"repeat_in_the_plane_A": [[4.2512, 0.0, 0.0], [2.1256, 3.6816, 0.0]], "lower_crystal": {"fills_the_heights_below_A": 0.0, "vectors_A": [[-2.1256, -3.6816, 0.0], [2.1256, -3.6816, 0.0], [0.0, -2.4544, 3.4711]], "atoms_A": [["Al", 4.251, 2.454, -6.074], ["Al", 4.251, 2.454, -0.868], ["Au", 4.251, 2.454, -8.678]]}, "atoms_between_A": [["Al", 2.127, 1.228, 0.873], ["Au", 4.253, 2.454, 1.732], ["Al", 0.002, 0.0, 2.612], ["Al", 4.255, 2.457, 4.339], ["Au", 0.004, 0.002, 5.21], ["Al", 2.13, 1.229, 6.084], ["Al", 0.007, 0.006, 7.803], ["Au", 2.133, 1.232, 8.681], ["Al", 4.258, 2.458, 9.652], ["Al", 2.134, 1.232, 11.209], ["Al", 0.009, 0.008, 12.765], ["Au", 2.136, 1.236, 13.738], ["Al", 4.261, 2.462, 14.615], ["Al", 2.135, 1.233, 16.334], ["Au", 4.26, 2.46, 17.208], ["Al", 0.009, 0.004, 18.08], ["Al", 4.262, 2.46, 19.806], ["Au", 0.01, 0.005, 20.687], ["Al", 2.136, 1.232, 21.547], ["Al", 0.011, 0.004, 23.287], ["Au", 2.137, 1.23, 24.154]], "upper_crystal": {"fills_the_heights_above_A": 24.588, "vectors_A": [[-2.1256, -3.6816, 0.0], [2.1256, -3.6816, 0.0], [0.0, -2.4544, 3.4711]], "atoms_A": [["Al", 2.137, 1.23, 26.757], ["Al", 2.137, 1.23, 31.964], ["Au", 2.137, 1.23, 24.154]]}}, "run_times": ["r²SCAN relaxation of the bulk, in our DFT code, 2 runs (1 to 3 atoms): 5 to 7 s each on 16 vCPUs (AMD EPYC, Intel Xeon).", "r²SCAN relaxation of the faulted cell, in our DFT code (41 atoms): 64 s on 16 vCPUs (AMD EPYC).", "r²SCAN single points of the grains' perfect crystals, in our DFT code, 2 runs (3 atoms): 35 to 220 s each on 16 vCPUs (Intel Xeon).", "r²SCAN single point of the bicrystal, in our DFT code (41 atoms): 412 s on 16 vCPUs (Intel Xeon 6975P-C).", "PBEsol relaxation of the bulk, in our DFT code, 2 runs (1 to 3 atoms): 5 to 28 s each on 16 vCPUs (AMD EPYC, Intel Xeon).", "PBEsol single point of the bicrystal, in our DFT code (41 atoms): 323 s on 16 vCPUs (Intel Xeon 6975P-C).", "PBEsol single points of the grains' perfect crystals, in our DFT code (3 atoms): 232 s on 16 vCPUs (Intel Xeon).", "RPBE relaxation of the bulk, in our DFT code, 2 runs (1 to 3 atoms): 6 to 19 s each on 16 vCPUs (AMD EPYC, Intel Xeon).", "RPBE single point of the bicrystal, in our DFT code (41 atoms): 300 s on 16 vCPUs (Intel Xeon 6975P-C).", "RPBE single points of the grains' perfect crystals, in our DFT code (3 atoms): 91 s on 16 vCPUs (AMD EPYC).", "r²SCAN single point of elemental Al, in our DFT code (1 atoms): 7 s on one H200.", "PBEsol single point of elemental Al, in our DFT code (1 atoms): 6 s on 16 vCPUs (AMD EPYC).", "RPBE single point of elemental Al, in our DFT code (1 atoms): 6 s on 16 vCPUs (AMD EPYC).", "r²SCAN transmission in our DFT code (47 atoms): 3,165 s on 32 vCPUs (AMD EPYC 9755).", "PBEsol transmission in our DFT code (47 atoms): 1,095 s on 32 vCPUs (AMD EPYC 9755).", "LAK transmission in our DFT code (47 atoms): 7,460 s on 32 vCPUs (Intel Xeon).", "PBEsol+SOC transmission in our DFT code (47 atoms): 1,448 s on 32 vCPUs (AMD EPYC)."]}